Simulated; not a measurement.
{"formula": "RhIr2", "space_group": "Immm", "property": "plasma frequency and Fermi velocity", "method": {"name": "r²SCAN", "program": "The DFT code and BoltzTraP2 26.3.1", "known_error": "In our tests on 28 metals, its plasma frequencies missed the measured ones by 13% in the median and were mostly too high, most of all in the magnets Fe and FeSn, at 1.7 and 2.6 times the measured."}, "notes": ["BoltzTraP2 interpolated the bands from 2002 irreducible k-points. The sums over the Fermi surface are at 300 K, without spin–orbit coupling. The plasma frequency is Drude's, unscreened. All electrons are taken to have one mean free path λ, which isn't calculated. Correlations that make electrons heavier are left out."], "values": {"plasma_frequency_eV": 8.55, "rms_fermi_velocity_1e5_m_per_s": 6.46, "resistivity_times_mean_free_path_1e-16_ohm_m2": 4.66, "lowest_plasma_frequency_eV": 7.98, "highest_plasma_frequency_eV": 9.12, "resistivity_times_mean_free_path_along_best_axis_1e-16_ohm_m2": 4.01, "resistivity_times_mean_free_path_along_worst_axis_1e-16_ohm_m2": 5.23}, "structure": {"cell": {"a": 2.708, "b": 3.83, "c": 8.112}, "sites": [["Rh", "2a", 0, 0, 0], ["Ir", "4i", 0, 0, 0.3319]], "relaxed_in": "r²SCAN", "starting_structure": "a calculated one from the Alexandria database"}, "ground_state": {"method": "r²SCAN", "program": "dft", "energy_above_hull_meV_per_atom": 0, "magnetic_order": "none"}, "notes_on_the_results": {"notes": ["The plasma frequency is 9.12 eV along a, 8.49 along c and 7.98 along b, with a root mean square of 8.55. On their own k-mesh, these sums have 0.94 states per eV and atom at the Fermi level.", "The resistivity times λ is 4.01 × 10⁻¹⁶ Ω m² along a, 4.93 along c and 5.23 along b, with a harmonic mean of 4.66."]}, "run_times": {"this_property": ["r²SCAN single point with band energies, 4 runs (3 atoms, 1,080 k-points): from 8 s (bands at 320 k-points) to 11 s (bands at 711 k-points) on 4 vCPUs (AMD EPYC), summing to 38 s.", "r²SCAN single point with band energies (3 atoms, 1,080 k-points, bands at 2,002 k-points): 7 s on 16 vCPUs (AMD EPYC).", "BoltzTraP2, band interpolation and Boltzmann transport, 3 runs (3 atoms, 8 bands): from 15 s (711 irreducible k-points) to 29 s (2,002 irreducible k-points) on 4 vCPUs (Intel Xeon), summing to 60 s.", "Together these used 8.4 vCPU-minutes."]}}